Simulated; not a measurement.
{"formula": "Mg2Ni6C", "space_group": "P4/mmm", "property": "electric field gradients and quadrupole couplings", "method": {"name": "r²SCAN", "program": "our DFT code", "known_error": "In our tests on 74 crystals, none a known magnet or with a U, 83 quadrupole couplings lay typically 10% from the measured ones, but small ones can be far off, and in four salts with nearly degenerate d orbitals Fe's Mössbauer splittings were mostly 1.6 to 3 times too large."}, "notes": ["The gradients are for atoms at rest. Vzz is the tensor's principal value of largest size. A coupling is the size of eQVzz/h, for the isotope's tabulated quadrupole moment Q (Stone, IAEA, INDC(NDS)-0833, 2021). A site's number counts its element's sites in the structure's order.", "The gradients are those of the magnetic state, whose order, uneven filling of the orbitals or slight distortion can give a site a gradient or an asymmetry that the structure's symmetry forbids. Where it makes a site's atoms differ, the largest is given. An NQR line leaves out the hyperfine field of that order, which would split it."], "caution": "Some of these results are doubtful; see the notes after them.", "structure": {"cell": {"a": 3.761, "c": 7.072}, "sites": [["Mg", "2g", 0, 0, 0.2597], ["Ni", "2e", 0, 0.5, 0.5], ["Ni", "2f", 0, 0.5, 0], ["Ni", "2h", 0.5, 0.5, 0.2637], ["C", "1c", 0.5, 0.5, 0]], "relaxed_in": "r²SCAN", "starting_structure": "a calculated one, made by putting other elements into a structure from the Materials Project or the Crystallography Open Database and relaxing it with the learned potential PET-OMat"}, "values": {"sites": {"Mg": {"Vzz_1e21_V_per_m2": 0.05, "asymmetry": 0.0, "Vzz_axis": "along c", "isotope": "25Mg", "quadrupole_coupling_size_MHz": 0.247, "highest_NQR_line_MHz": 0.074}, "Ni1": {"Vzz_1e21_V_per_m2": 0.61, "asymmetry": 0.43, "isotope": "61Ni", "quadrupole_coupling_size_MHz": 2.39, "highest_NQR_line_MHz": 1.23}, "Ni2": {"Vzz_1e21_V_per_m2": 1.59, "asymmetry": 0.34, "isotope": "61Ni", "quadrupole_coupling_size_MHz": 6.22, "highest_NQR_line_MHz": 3.17}, "Ni3": {"Vzz_1e21_V_per_m2": 3.53, "asymmetry": 0.0, "isotope": "61Ni", "quadrupole_coupling_size_MHz": 13.8, "highest_NQR_line_MHz": 6.92}, "C": {"Vzz_1e21_V_per_m2": 0.19, "asymmetry": 0.0}}}, "ground_state": {"method": "r²SCAN", "program": "our DFT code", "energy_above_hull_meV_per_atom": 65, "magnetic_order": "antiferromagnetic"}, "notes_on_the_results": {"notes": ["The gradient at Ni1, Ni2 and Ni3 is less sure than the known error says. In our repeats of gradients over 0.3 × 10²¹ V/m² that passed our other checks, our DFT code's and VASP's sizes differed by over a quarter at 17 of 48 sites of Ni and 12 of 44 of Ir, against 4% of all others.", "At Ni1, Ni2, Ni3 and C, a coarser mesh of k-points may change the gradient by up to a quarter, or by 0.04 × 10²¹ V/m² where it is small.", "The remaining notes are on the crystal's structure and ground state.", "The crystal lies 65 meV per atom above another structure of this formula, one from Alexandria in space group Fm-3m.", "DFT often gives a metal weak moments that the real one lacks, so this one's may not be real."]}, "run_times": {"this_property": ["Our DFT code, r²SCAN single point with electric field gradients, 2 runs (18 atoms, spin-polarised): 57 s (484 k-points) and 1.8 min (972 k-points) on 16 vCPUs (AMD EPYC)."]}}